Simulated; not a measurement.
{"formula": "TiPd4Al", "space_group": "C2/m", "property": "electric field gradients and quadrupole couplings", "method": {"name": "r²SCAN", "program": "our DFT code", "known_error": "In our tests on 74 crystals, 83 quadrupole couplings of various elements lay typically 10% from the measured ones, and within 25% four times in five, though small ones can be far off."}, "notes": ["The gradients are for atoms at rest. Vzz is the tensor's principal value of largest size. A coupling is the size of eQVzz/h, for the isotope's tabulated quadrupole moment Q (Stone, IAEA, INDC(NDS)-0833, 2021). A site's number counts its element's sites in the structure's order."], "caution": "Some of these results are doubtful; see the notes after them.", "values": {"sites": {"Ti": {"Vzz_1e21_V_per_m2": 1.1, "asymmetry": 0.27, "isotope": "49Ti", "quadrupole_coupling_size_MHz": 6.6, "highest_NQR_line_MHz": 1.4}, "Pd1": {"Vzz_1e21_V_per_m2": -5.09, "asymmetry": 0.51, "isotope": "105Pd", "quadrupole_coupling_size_MHz": 81.3, "highest_NQR_line_MHz": 23.3}, "Pd2": {"Vzz_1e21_V_per_m2": -6.31, "asymmetry": 0.2, "isotope": "105Pd", "quadrupole_coupling_size_MHz": 101, "highest_NQR_line_MHz": 30.0}, "Al": {"Vzz_1e21_V_per_m2": -1.07, "asymmetry": 0.36, "Vzz_axis": "at 50° to its shortest bond (to Pd)", "isotope": "27Al", "quadrupole_coupling_size_MHz": 3.78, "highest_NQR_line_MHz": 1.11}}}, "structure": {"cell": {"a": 9.831, "b": 3.066, "c": 6.216, "beta": 108.39}, "sites": [["Ti", "2a", 0, 0, 0], ["Pd", "4i", 0.3432, 0, 0.1766], ["Pd", "4i", 0.3512, 0, 0.6689], ["Al", "2c", 0, 0, 0.5]], "relaxed_in": "r²SCAN", "starting_structure": "a calculated one from the Alexandria database"}, "ground_state": {"method": "r²SCAN", "program": "our DFT code", "energy_above_hull_meV_per_atom": 47, "magnetic_order": "none"}, "notes_on_the_results": {"notes": ["By Löwdin's projections, Al's p orbital along the axis of Vzz holds 0.86 electrons, and the two across it 0.76 each on average. These counts move charge from anions to cations, so they compare only between sites with like neighbours, and to about 0.03 electron. In our tests an imbalance of under 0.2 electron followed the gradient poorly.", "The gradient at Pd1 and Pd2 is what is left of large parts that cancel. In our repeats of gradients over 0.3 × 10²¹ V/m² that passed our other checks, our DFT code's and VASP's sizes differed by over a quarter at 3 of 36 sites of Pd and 12 of 55 of Pt.", "At Ti, Pd1 and Pd2, a coarser mesh of k-points may change the gradient by up to a quarter, or by 0.04 × 10²¹ V/m² where it is small."]}, "run_times": {"this_property": ["Our DFT code, r²SCAN single point with electric field gradients, 2 runs (6 atoms): 16 s (2,304 k-points) and 23 s (4,500 k-points) on 16 vCPUs (Intel Xeon).", "Our DFT code, r²SCAN single point (6 atoms, 972 k-points): 39 s on 4 vCPUs (Intel Xeon).", "Together these used 13 vCPU-minutes."]}}